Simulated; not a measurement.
{"formula": "Sr6MgGa2", "space_group": "Immm", "property": "relaxed structure and formation energy", "method": {"name": "r²SCAN", "program": "dft", "known_error": "On alloys and other crystals with few anions or none in our tests, it missed measured formation enthalpies by 0.05 eV per atom and volumes by 1.5% on average. Its competing phases and elements may have used any of our builds. Put on one zero, their energies agreed within 0.13 meV per atom in nine of ten, but about one magnetic run in fifty ended in another state."}, "notes": ["The hull is built from a list of measured and predicted phases of these elements, in the same method. Most of those were relaxed by a learned potential and then loosely by DFT, which in a few left the potential's cell as it was.", "The states at the Fermi level are averaged over about 0.1 eV.", "A label such as Sr1 counts that element's sites, in the structure's order.", "The formation energy is relative to fcc Sr (ferromagnetic in r²SCAN, unlike the real metal; the moments lower that metal by about 8 meV per Sr atom), hcp Mg and α-Ga.", "Our list of phases has no other structure of this formula, so none was compared."], "caution": "Some of these results are doubtful; see the notes after them.", "structure": {"cell": {"a": 10.952, "b": 10.937, "c": 12.072}, "sites": [["Sr", "8l", 0, 0.1947, 0.2479], ["Sr", "8m", 0.326, 0, 0.3364], ["Sr", "8n", 0.2833, 0.1817, 0], ["Mg", "2a", 0, 0, 0], ["Mg", "2c", 0.5, 0.5, 0], ["Ga", "4g", 0, 0.304, 0], ["Ga", "4j", 0.5, 0, 0.108]], "relaxed_in": "r²SCAN", "before_relaxation": {"source": "a calculated one from the Alexandria database", "space_group": "Immm", "cell": {"a": 10.882, "b": 11.132, "c": 11.998}, "sites": [["Sr", "8l", 0, 0.1944, 0.2453], ["Sr", "8m", 0.3211, 0, 0.3341], ["Sr", "8n", 0.2794, 0.1815, 0], ["Mg", "2a", 0, 0, 0], ["Mg", "2c", 0.5, 0.5, 0], ["Ga", "4g", 0, 0.321, 0], ["Ga", "4j", 0.5, 0, 0.1076]]}}, "values": {"formation_energy_eV_per_atom": -0.221, "energy_above_hull_meV_per_atom": 27, "cohesive_energy_eV_per_atom": 2.24, "band_gap_eV": 0.0, "states_at_fermi_level_per_eV_per_atom": 0.63, "unenhanced_sommerfeld_coefficient_mJ_per_K2_per_mol_of_atoms": 1.48, "density_g_per_cm3": 3.17, "volume_Å3_per_atom": 40.17, "magnetic_order": "ferrimagnetic", "kind_of_order_is_decided_in_this_method": true, "net_moment_μB_per_formula_unit": 1.05, "dimensions_of_bonding": 3, "is_polar": false, "nearest_neighbours_Å": {"Ga–Ga": 2.61, "Sr–Ga": 3.22, "Mg–Ga": 3.32, "Sr–Mg": 3.67}, "neighbours": {"Sr1": "2 Ga at 3.22 and 3.77 Å, 2 Mg at 3.67 and 3.71 Å and 9 Sr at 3.98 to 4.31 Å", "Sr2": "3 Ga (1 at 3.35 and 2 at 3.48 Å), 8 Sr at 3.81 to 4.29 Å and 1 Mg at 4.08 Å", "Sr3": "3 Ga (2 at 3.36 and 1 at 3.38 Å), 2 Mg at 3.69 and 4.21 Å and 7 Sr at 3.98 to 4.31 Å", "Mg1": "2 Ga at 3.32 Å (180° apart) and 8 Sr (4 at 3.67 and 4 at 3.69 Å)", "Mg2": "12 Sr (4 at 3.71, 4 at 4.08 and 4 at 4.21 Å) [icosahedron]", "Ga1": "8 Sr (2 at 3.22, 2 at 3.38 and 4 at 3.48 Å) and 1 Mg at 3.32 Å", "Ga2": "1 Ga at 2.61 Å and 8 Sr (2 at 3.35, 4 at 3.36 and 2 at 3.77 Å)"}, "lowest_mixture_of_other_formulas": [{"formula": "Sr8Ga7", "space_group": "P2_13", "share_of_atoms": 0.476, "formation_energy_eV_per_atom": -0.481, "structure_is_from": "the Materials Project"}, {"formula": "Sr", "share_of_atoms": 0.357}, {"formula": "SrMg2", "space_group": "P6_3/mmc", "share_of_atoms": 0.167, "formation_energy_eV_per_atom": -0.111, "structure_is_from": "the Materials Project"}], "energy_above_that_mixture_meV_per_atom": 27}, "notes_on_the_results": {"notes": ["DFT reaches this structure both by itself and after a learned potential has taken the relaxation's first steps. No distortion of lower symmetry was looked for, except any that an order of spins or orbitals brings, so the crystal may be unstable against one.", "DFT often gives a metal weak moments that the real one lacks, so this one's may not be real."]}, "run_times": {"relaxation_and_ground_state": ["The learned potential PET-MAD, first guess at the structure, which DFT may not use (18 atoms): 13 s on 4 vCPUs (Intel Xeon).", "r²SCAN single point, 2 runs (18 atoms, 16 k-points, spin-polarised): 44 to 56 s each on 4 vCPUs (AMD EPYC).", "r²SCAN single point, 9 runs (light settings): from 8 s (18 atoms, 72 k-points) to 2.0 min (72 atoms, 16 k-points, spin-polarised) on 16 vCPUs (AMD EPYC), summing to 7.1 min.", "r²SCAN relaxation, 12 runs: from 17 s (18 atoms, 5×5×5 k-mesh, 2 steps) to 20 min (72 atoms, 15 k-points, spin-polarised, 9 steps) on 16 vCPUs (AMD EPYC), summing to 54 min.", "r²SCAN single point with band energies (18 atoms, 5×5×5 k-mesh, bands at 70 k-points, spin-polarised): 83 s on 16 vCPUs (AMD EPYC).", "Together these used 17 vCPU-hours."]}}